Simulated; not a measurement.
{"title": "BH₂* → BH* + H*, at the two atoms of one dimer (Ge–BH₂ and Ge–H) on Ge(001)-2×1", "sort": "decomposition of an adsorbed fragment", "process": "epitaxy on Ge from the vapour, or its doping, pretreatment or contamination", "equation": "BH₂* → BH* + H*", "surface": "Ge(001)-2×1: rows of dimers, eight to a cell. It is clean but for the reacting site. The site is the two atoms of one dimer (Ge and Ge), of which the first bears BH₂ and the second H. In the equation, * marks a group on the surface.", "series": [{"series": "decomposition of an adsorbed fragment, as the crystal changes (reaction: BH₂* → BH* + H*; face: (001)-2×1; cover of the other sites: none; site: the two atoms of one dimer; other atom's group: H)", "what_changes": "the crystal", "here": "Ge, at the two atoms of one dimer (Ge–BH₂ and Ge–H)"}, {"series": "decomposition of an adsorbed fragment, as the reaction changes (crystal: Ge; face: (001)-2×1; cover of the other sites: none; site: the two atoms of one dimer; other atom's group: H)", "what_changes": "the reaction", "here": "BH₂* → BH* + H*, at the two atoms of one dimer (Ge–BH₂ and Ge–H)"}, {"series": "decomposition of an adsorbed fragment, as the site changes (reaction: BH₂* → BH* + H*; crystal: Ge; face: (001)-2×1; cover of the other sites: none; other atom's group: H)", "what_changes": "the site", "here": "at the two atoms of one dimer (Ge–BH₂ and Ge–H)"}, {"series": "decomposition of an adsorbed fragment, as the site's atoms change (reaction: BH₂* → BH* + H*; crystal: Ge; face: (001)-2×1; cover of the other sites: none; site: the two atoms of one dimer; other atom's group: H)", "what_changes": "the site's atoms", "here": "at the two atoms of one dimer (Ge–BH₂ and Ge–H)"}, {"series": "decomposition of an adsorbed fragment, as the strain changes (reaction: BH₂* → BH* + H*; crystal: Ge; face: (001)-2×1; cover of the other sites: none; other atom's group: H; at the two atoms of one dimer (Ge–BH₂ and Ge–H))", "what_changes": "the strain", "here": "none"}], "method": {"slab": "The slab has 7 atomic layers, and was built at the bulk's r²SCAN+rVV10 lattice constants. Its lowest two layers are held, as is the underside's ending of H. The top's reconstruction and cover were chosen, and weren't tested against others. For this record DFT relaxed all but the 64 held atoms of the slab's 148 (BGe₁₁₂H₃₅), in a periodic cell of 16.00 by 16.00 Å at 90° (2.56 nm²) that is 22.5 Å high.", "dft": "Plane-wave PAW DFT in our DFT code, with a cutoff of 510 eV (around which the plane waves fade out), the single k-point (0.25, 0.25), Gaussian smearing of 0.02 eV and a dipole correction. Structures were converged on r²SCAN+rVV10's own forces, to 0.03 eV/Å unless a doubt says otherwise, by our optimiser, in which a learned potential only chooses the next point. Each energy is then a single point with a search for lower electronic states, magnetic ones included. The values in HSE06-D3(BJ), rev-vdW-DF2 and RPBE are such single points on r²SCAN+rVV10's structures, and not those methods' own minima or saddles. RPBE has no dispersion term, so can put a state that dispersion binds, as it does a large adsorbed molecule, far too high.", "search": "Paths were searched with the potential PET-MAD (PET-MAD-S 1.6, learned from r²SCAN without spin), with D3(BJ) added. From 10 choices of reacting atoms it relaxed 112 poses with the bonds half made, tried to climb from 16 of them to saddles, and drove the bonds from 10 other starts, and found 4 paths, repeats included. The choices were of these sorts: the group's H moves to a surface Ge atom that is two bonds from its site, and its B atom bonds to a surface Ge atom that is bonded to its site; the group's H moves to a surface Ge atom that is two bonds from its site, and its B atom bonds to a surface Ge atom that is two bonds from its site; the group's H moves to a surface Ge atom that is three or more bonds from its site, and its B atom bonds to a surface Ge atom that is bonded to its site; the group's H moves to a surface Ge atom that is three or more bonds from its site, and its B atom bonds to a surface Ge atom that is two bonds from its site. One of the lowest paths was then tried in DFT. Each saddle has a negative curvature in DFT, and was followed down on both sides. A lower path, or another reaction altogether, may exist.", "zero_point_terms": "They are harmonic, from the vibrations of 12 atoms at and around the reacting bonds, with all the others held. Each is for r²SCAN+rVV10's own states, and needn't suit a method whose value is between others.", "warnings": "The optimiser's points go through the program's interface for dynamics, which can warn of a trajectory's energy whenever the search jumps to an unrelated structure. A real change of electronic state at a given structure shows against its single point, and is then listed as a doubt."}, "known_errors": ["This sort of step missed our check against measurements. Against a barrier that we estimated from the measured lifetime of SiH₃ on Si(001) and an assumed prefactor, with zero-point terms added and the lowest of our mechanisms, r²SCAN+rVV10 was 0.34 eV too low (36% of its size). On the same structures the error was 0.34 eV (37%) in HSE06-D3(BJ), 0.53 eV (56%) in rev-vdW-DF2, 0.40 eV (43%) in RPBE.", "In 94 random steps of this kind, a second search with two to four times the tries found a path more than 0.1 eV lower, or one with no barrier, in 6, where barriers averaged 1.0 eV. Six slower ones hadn't ended, and neither search can find a mechanism that wasn't among its routes.", "On our structures, mostly of non-metals, VASP's single points repeated 133 of r²SCAN+rVV10's barriers to 0.008 eV on average (1% of their mean size), and 159 reaction energies to 0.012 eV (1%). A finer k-mesh moved such values by under 0.01 eV on average (under 1%), and by 0.17 eV at most.", "Energies are electronic ones, extrapolated to no smearing, with no zero-point, thermal or entropy terms and no spin–orbit coupling. They hold for this slab and coverage, and the slab's size wasn't varied for this case."], "doubts": ["Some of these results are doubtful; see the notes after them."], "reacting_bonds": {"site_and_mechanism": "the group's H moves to a surface Ge atom that is three or more bonds from its site, and its B atom bonds to a surface Ge atom that is two bonds from its site", "bonds_to_form": ["H147–Ge10", "B146–Ge15"], "bonds_to_break": ["B146–H147"]}, "outcome": "Two saddles were found on the path.", "values": [{"quantity": "barrier", "definition": "The energy of saddle 1 less that of the surface before the step. It's the path's largest rise from a minimum to a later saddle.", "eV": {"r²SCAN+rVV10": 2.0, "HSE06-D3(BJ)": 2.14, "rev-vdW-DF2": 1.84, "RPBE": 1.92}, "agreement": "The slab's 3 methods with dispersion span 0.30 eV, or 15% of r²SCAN+rVV10's value.", "zero_point_term_to_add_eV": {"r²SCAN+rVV10": -0.13}}, {"quantity": "reverse barrier", "definition": "The energy of saddle 1 less that of the path's end. It's the largest such rise on the way back from the path's end.", "eV": {"r²SCAN+rVV10": 1.53, "HSE06-D3(BJ)": 1.47, "rev-vdW-DF2": 1.24, "RPBE": 1.3}, "agreement": "The slab's 3 methods with dispersion span 0.29 eV, or 19% of r²SCAN+rVV10's value.", "zero_point_term_to_add_eV": {"r²SCAN+rVV10": -0.1}}, {"quantity": "reaction energy", "definition": "The energy of the path's end less that of the surface before the step. It's negative where the step releases energy. The product is the minimum in which this path ends, relaxed again from a start with unpaired spins, and may not be the lowest.", "eV": {"r²SCAN+rVV10": 0.47, "HSE06-D3(BJ)": 0.67, "rev-vdW-DF2": 0.6, "RPBE": 0.62}, "agreement": "The slab's 3 methods with dispersion agree on the sign, and span 0.20 eV, or 43% of r²SCAN+rVV10's value. RPBE, without dispersion, has the same sign as r²SCAN+rVV10.", "zero_point_term_to_add_eV": {"r²SCAN+rVV10": -0.03}}, {"quantity": "reaction energy to the lowest product found", "definition": "The same equation's energy, to the lowest product of a separate search over sites and conformers, which was built by rule and relaxed by DFT. No path to that product was calculated. This case's series take this value. Its route or site, before it relaxed: the group's B atom bridges to a Ge atom of the next dimer along the row, and what it loses takes that dimer's other atom. In it Ge15 is bonded to B146, Ge16, Ge31 and Ge27; Ge16 is bonded to H147, Ge28, Ge32 and Ge15; B146 is bonded to H148, Ge11, Ge15 and Ge27; H147 is bonded to Ge16.", "eV": {"r²SCAN+rVV10": 0.01, "HSE06-D3(BJ)": 0.15, "rev-vdW-DF2": 0.23, "RPBE": 0.21}, "agreement": "The slab's 3 methods with dispersion agree on the sign, and span 0.22 eV."}], "rate_constants": {"about": "log₁₀ of rates in s⁻¹ over one saddle at one site, by harmonic transition-state theory. Each takes its method's energies, and r²SCAN+rVV10's quantum vibrations of the atoms that the zero-point terms cover, with those under 50 cm⁻¹ raised to that. The spread is that of the methods with dispersion. It isn't the whole error, since tunnelling, other paths, anharmonic motion and the other atoms' entropy are left out. None is given where a barrier is too low for the theory, or from a molecule that the method binds by under 3kT. They haven't been checked against measurements, and aren't rates of growth or etching.", "tables": [{"of": "From the surface before the step over saddle 1.", "rates": [{"celsius": 300, "log10_per_second": {"r²SCAN+rVV10": -3.4, "HSE06-D3(BJ)": -4.7, "rev-vdW-DF2": -2.0, "RPBE": -2.8}, "spread_in_decades": 2.7}, {"celsius": 400, "log10_per_second": {"r²SCAN+rVV10": -0.9, "HSE06-D3(BJ)": -2.0, "rev-vdW-DF2": 0.3, "RPBE": -0.4}, "spread_in_decades": 2.3}, {"celsius": 500, "log10_per_second": {"r²SCAN+rVV10": 0.9, "HSE06-D3(BJ)": 0.0, "rev-vdW-DF2": 2.0, "RPBE": 1.4}, "spread_in_decades": 2.0}]}, {"of": "Backwards from the path's end over saddle 1.", "rates": [{"celsius": 300, "log10_per_second": {"r²SCAN+rVV10": 0.9, "HSE06-D3(BJ)": 1.4, "rev-vdW-DF2": 3.4, "RPBE": 2.9}, "spread_in_decades": 2.5}, {"celsius": 400, "log10_per_second": {"r²SCAN+rVV10": 2.8, "HSE06-D3(BJ)": 3.3, "rev-vdW-DF2": 5.0, "RPBE": 4.5}, "spread_in_decades": 2.2}, {"celsius": 500, "log10_per_second": {"r²SCAN+rVV10": 4.3, "HSE06-D3(BJ)": 4.7, "rev-vdW-DF2": 6.1, "RPBE": 5.7}, "spread_in_decades": 1.8}]}]}, "states": {"about": "All of these are r²SCAN+rVV10's, unless a key names another method. An atom's number is its place in the cell, and a bonded neighbour is any atom within about 1.3 times the sum of the covalent radii, which at a saddle can be a mere contact. Energies count from the surface before the step, with any arriving gas far away. An imaginary wavenumber is from DFT's curvature along a direction that the optimiser's model gave, so its size is a lower limit. Stiff vibrations are the harmonic ones above 1300 cm⁻¹, of the atoms around the reacting bonds alone. Bader's charges are left out where their basins were doubtful, and on a slab with covalent bonds between like atoms, where their signs can mislead. Löwdin's are on another scale, and are too positive by the electrons that their orbitals miss, as their mean shows. A slab's gap and edges are those of the whole thin slab at its k-points, surface states and underside included, so they aren't the material's own. Those points omit Γ, so they can overstate even the slab's gap, and serve only to compare states. The dipole is the whole cell's, and is positive where its positive end is on top.", "in_order": [{"state": "the surface before the step", "is": "a minimum", "energy_eV": 0.0, "lengths_Å": {"H147–Ge10": 4.1, "B146–Ge15": 3.17, "B146–H147": 1.2}, "stiff_vibrations_per_cm": [2503, 2611], "bonded_neighbours_Å": {"Ge10": "Ge22 2.44, Ge26 2.44, Ge9 2.53", "Ge15": "Ge31 2.43, Ge27 2.44, Ge16 2.54", "B146": "H147 1.20, H148 1.20, Ge11 2.00, Ge27 2.27", "H147": "B146 1.20"}, "loewdin_charges_e": {"Ge10": 0.21, "Ge15": 0.24, "B146": -0.46, "H147": 0.07, "mean of all atoms": 0.03}, "gap_eV": {"r²SCAN+rVV10": 0.76, "HSE06-D3(BJ)": 1.12}, "band_edges_from_the_vacuum_eV": {"r²SCAN+rVV10": {"highest_filled": -5.19, "lowest_empty": -4.43}, "HSE06-D3(BJ)": {"highest_filled": -5.3, "lowest_empty": -4.18}}, "dipole_e_Å": -0.18}, {"state": "the path's start", "is": "a minimum", "energy_eV": 0.0, "lengths_Å": {"H147–Ge10": 4.1, "B146–Ge15": 3.16, "B146–H147": 1.2}}, {"state": "saddle 1", "is": "a saddle", "energy_eV": 2.0, "lengths_Å": {"H147–Ge10": 1.72, "B146–Ge15": 3.67, "B146–H147": 2.03}, "angles_deg": {"B146–H147–Ge10": 154, "H147–B146–Ge15": 137}, "imaginary_wavenumber_per_cm": 718, "stiff_vibrations_per_cm": [2684], "bonded_neighbours_Å": {"Ge10": "H147 1.72, Ge26 2.41, Ge22 2.44, Ge9 2.90", "Ge15": "Ge31 2.42, Ge27 2.47, Ge16 2.51", "B146": "H148 1.19, Ge11 1.98, Ge27 2.18", "H147": "Ge10 1.72"}, "loewdin_charges_e": {"Ge10": 0.06, "Ge15": 0.22, "B146": -0.27, "H147": -0.04, "mean of all atoms": 0.03}, "gap_eV": {"r²SCAN+rVV10": 0.54, "HSE06-D3(BJ)": 0.84}, "dipole_e_Å": -0.1}, {"state": "intermediate 1", "is": "a minimum", "energy_eV": 1.04, "lengths_Å": {"H147–Ge10": 1.55, "B146–Ge15": 3.42, "B146–H147": 4.1}}, {"state": "saddle 2", "is": "a saddle", "energy_eV": 1.21, "lengths_Å": {"H147–Ge10": 1.55, "B146–Ge15": 2.65, "B146–H147": 4.45}, "angles_deg": {"B146–H147–Ge10": 103, "H147–B146–Ge15": 138}, "imaginary_wavenumber_per_cm": 119, "stiff_vibrations_per_cm": [2020, 2663], "bonded_neighbours_Å": {"Ge10": "H147 1.55, Ge26 2.46, Ge22 2.46, Ge9 2.59", "Ge15": "Ge31 2.49, Ge27 2.52, Ge16 2.55", "B146": "H148 1.19, Ge11 1.98, Ge27 2.07", "H147": "Ge10 1.55"}, "loewdin_charges_e": {"Ge10": 0.06, "Ge15": 0.21, "B146": -0.32, "H147": -0.03, "mean of all atoms": 0.03}, "gap_eV": {"r²SCAN+rVV10": 0.21, "HSE06-D3(BJ)": 0.42}, "dipole_e_Å": -0.2}, {"state": "the path's end", "is": "a minimum", "energy_eV": 0.47, "lengths_Å": {"H147–Ge10": 1.55, "B146–Ge15": 2.07, "B146–H147": 4.54}, "stiff_vibrations_per_cm": [2020, 2607], "bonded_neighbours_Å": {"Ge10": "H147 1.55, Ge22 2.46, Ge26 2.46, Ge9 2.59", "Ge15": "B146 2.07, Ge16 2.47, Ge31 2.52, Ge27 2.61", "B146": "H148 1.19, Ge11 2.04, Ge15 2.07, Ge27 2.16", "H147": "Ge10 1.55"}, "loewdin_charges_e": {"Ge10": 0.06, "Ge15": 0.16, "B146": -0.46, "H147": -0.03, "mean of all atoms": 0.03}, "gap_eV": {"r²SCAN+rVV10": 0.61, "HSE06-D3(BJ)": 0.93}, "dipole_e_Å": -0.17}]}, "structures": {"about": "Positions in Å of the reacting groups and the atoms that hold them, with the vacuum along +z. The slab is periodic in its plane, so two bonded atoms may be printed a cell apart. The minima and saddles are r²SCAN+rVV10's.", "the path's start": "Ge9 0.63 8.01 15.74; Ge10 3.02 8.02 14.91; Ge11 8.91 7.95 15.46; Ge15 9.03 12.12 14.91; Ge16 11.42 11.98 15.76; Ge22 3.92 5.88 14.13; Ge26 3.92 10.15 14.13; Ge27 8.09 10.07 14.00; Ge31 8.06 14.22 14.16; B146 7.84 9.48 16.17; H147 6.65 9.40 16.25; H148 8.47 10.22 16.87", "saddle 1": "Ge9 0.98 8.04 15.89; Ge10 3.80 8.09 15.23; Ge11 8.74 7.75 15.41; Ge15 8.99 12.10 14.93; Ge16 11.36 11.98 15.75; Ge22 3.99 5.95 14.08; Ge26 3.90 10.15 13.97; Ge27 7.90 10.05 14.09; Ge31 8.05 14.19 14.12; B146 7.28 9.00 15.89; H147 5.38 8.29 15.88; H148 6.91 9.69 16.78", "saddle 2": "Ge9 0.65 8.01 15.80; Ge10 3.20 8.00 15.37; Ge11 8.98 7.94 15.40; Ge15 9.06 11.87 15.04; Ge16 11.50 11.94 15.78; Ge22 3.86 5.95 14.17; Ge26 3.84 10.05 14.16; Ge27 8.04 9.96 13.75; Ge31 8.09 13.98 14.14; B146 7.96 9.59 15.79; H147 3.91 8.02 16.74; H148 7.08 9.95 16.50", "the path's end": "Ge9 0.66 8.00 15.82; Ge10 3.21 8.01 15.37; Ge11 8.88 8.22 15.46; Ge15 8.78 11.82 15.48; Ge16 11.17 12.00 14.89; Ge22 3.85 5.96 14.17; Ge26 3.88 10.05 14.17; Ge27 8.10 10.01 13.73; Ge31 8.02 13.86 14.20; B146 7.93 9.98 15.88; H147 3.92 8.01 16.74; H148 6.77 9.99 16.17"}, "notes_on_the_results": {"doubts": ["A further relaxation, which began with an unpaired electron on each lone dangling bond, lowered the path's end by 0.18 eV in r²SCAN+rVV10, and the values use that form. The way to it wasn't calculated, and any other state with two such bonds may be too high by about as much.", "As relaxed, the surface differs from the surface as it was built and described: it has gained 1 Ge–B bond."]}, "run_times": ["relaxations with the learned potential PET-MAD and D3(BJ) (148 atoms): 61 s on 8 vCPUs (Intel Xeon).", "r²SCAN+rVV10 relaxation in our DFT code, with the learned potential PET-MAD choosing the steps, 8 runs (148 to 150 atoms): 151 to 811 s each on 16 vCPUs (AMD EPYC, Intel Xeon).", "r²SCAN+rVV10 single point in our DFT code, with a search for lower electronic states, 11 runs (148 atoms): 211 to 768 s each on 16 vCPUs (AMD EPYC, Intel Xeon).", "search for the step's paths with the learned potential PET-MAD and D3(BJ) (148 atoms): 3,087 s on 16 vCPUs (Intel Xeon).", "r²SCAN+rVV10 search for saddles and their ends in our DFT code, with the learned potential PET-MAD choosing the steps (148 atoms): 2,832 s on 16 vCPUs (AMD EPYC).", "rev-vdW-DF2 single point in our DFT code, with a search for lower electronic states, 2 runs (148 atoms): 198 to 559 s each on 16 vCPUs (AMD EPYC, Intel Xeon).", "RPBE single point in our DFT code, with a search for lower electronic states, 2 runs (148 atoms): 224 to 247 s each on 16 vCPUs (AMD EPYC).", "HSE06-D3(BJ) single point in our DFT code, with a search for lower electronic states (148 atoms): 36 s on one H200.", "rev-vdW-DF2 single points on 3 structures in our DFT code, with a search for lower electronic states (148 atoms): 720 s on 16 vCPUs (Intel Xeon).", "RPBE single points on 3 structures in our DFT code, with a search for lower electronic states (148 atoms): 1,041 s on 16 vCPUs (Intel Xeon).", "a run of our DFT code that needed more memory, 2 runs (148 atoms): 666 to 1,874 s each on 16 vCPUs (AMD EPYC, Intel Xeon).", "HSE06-D3(BJ) single points on 3 structures in our DFT code, with a search for lower electronic states (148 atoms): 3,848 s on 32 vCPUs (Intel Xeon).", "r²SCAN+rVV10 force constants by finite differences in our DFT code, 4 runs (148 atoms): 1,909 to 2,686 s each on 16 vCPUs (AMD EPYC).", "search for the lowest product with the learned potential PET-MAD and D3(BJ) (148 atoms): 361 s on 16 vCPUs (Intel Xeon).", "HSE06-D3(BJ) single point in our DFT code, with a search for lower electronic states (148 atoms): 717 s on 32 vCPUs (AMD EPYC)."]}